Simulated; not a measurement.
{"reaction": "[Au(C₃H₄N₂)(H₂O)₃]³⁺ ⇌ [Au(C₃H₄N₂)(OH)(H₂O)₂]²⁺ + H⁺", "what": "Loss of a proton from Au(III) with 1 × imidazole, at a net charge of +3", "ligand": {"name": "imidazole", "as_a_neutral_molecule": "C₃H₄N₂", "SMILES_without_its_movable_protons,_and_with_its_donors_numbered": "c1c[n-:1]c[n:2]1"}, "about": "An equilibrium in water at 25 °C and infinite dilution, of the sort that decides what wet etches, cleans and polishes dissolve and keep in solution. A complex here has one central atom, and is given in its lowest form found, with whatever number of bound waters that has. Ions and ligands are crossed to fill series, so many of these species would really precipitate, polymerise or react further, or form too slowly to be seen, and none of that is considered.", "series": ["Loss of a proton from M(III) with 1 × imidazole, at a net charge of +3", "Loss of a proton from Au(III) with 1 × L, at a net charge of +3", "Loss of a proton from Au(III) with n × imidazole, at a net charge of +3", "Loss of a proton from Au(III) with 1 × imidazole, at a net charge of q"], "method": {"solvent": "There are two models of the water, both inside a continuum. The fuller one gives each solute 12 explicit outer waters, beyond any that are bound to its centre. The other has no outer waters. The continuum has no hydrogen bonds, and hydrates small or highly charged ions too weakly, so without outer waters a reaction that neutralises charge is often too favourable by many powers of ten.", "structures": "The learned potential OrbMol-v2, with a cheap continuum and corrections from DFT, searched the number of bound waters, the donors, the protons' places, the shape and the conformation. The lowest forms were then relaxed in B3LYP-D4 by PySCF, in C-PCM water with SMD's radii, with def2-SVP on H to F, def2-TZVP on heavier atoms (less the main groups' f functions), and diffuse functions on N, chalcogens and halogens. They were ranked by their free energy in ωB97M-V, the main method, less 8 kJ/mol for each bound water, which is our estimate of its gain from outer waters. The lowest was given outer waters, as were any close second and any likely form with one or two more bound waters, which may last only among outer ones. The lowest of those was then taken, by that method and the potential's vibrations, or by DFT's own where those were in doubt. It's used in every method. The model with no outer waters uses the form from which that cluster was begun, which needn't be its own lowest. Except under its clusters, a species is described below as it is with no outer waters.", "outer_waters": "The learned potential searched about 250 arrangements of the outer waters on that form, and B3LYP-D4 relaxed the whole of the likeliest cluster in which the solute keeps its protons and ligands. Its vibrations are from one-sided differences of DFT's forces, less the potential's estimate of their anharmonic error. A solute X has the chemical potential of X(H₂O)₁₂, less that of (H₂O)₁₂ at a twelfth of the liquid's concentration. One minimum so stands for the liquid's many arrangements. Bound waters may come off as it relaxes, which leaves more than 12 outer ones, and those further ones are subtracted at water's own chemical potential. The solute's conformation isn't searched again among the waters, so it may keep an inner hydrogen bond that they would really open. A free ligand, or an ion with only water's ligands, usually has the mean of two or three independent searches. Any CCSD(T) value with outer waters is ωB97M-V's, plus what CCSD(T) changes in the reaction without them, in which each proton is for this counted as H₃O⁺ less H₂O. There is none if a species has another form among the waters.", "free_energies": "All methods share the terms for nuclear motion: a rigid rotor with B3LYP-D4's unscaled harmonic vibrations, from differences of its forces, with Grimme's free-rotor entropy for modes under about 100 cm⁻¹. Small imaginary wavenumbers, which waters' nearly free turns often give, count as real. The terms include the spin's multiplicity and the symmetry number, which for a complex and its clusters is that of its donors on the nearest ideal polyhedron, halved if it's chiral and its ligand isn't. A linear complex has the whole molecule's, if that is larger. Other forms, conformers and orbital degeneracy aren't counted. Solutes are at 1 mol/L, and water is the pure liquid.", "energies": "Final energies are single points by PySCF, in the def2-TZVPD basis with density fitting, in SMD's continuum of water at 25 °C, with SMD18's radii for Br and I and at least 2 Å for each metal. Elements past Kr have def2's scalar-relativistic core potentials, and there is no other relativity, no spin–orbit coupling and no counterpoise correction. The second continuum is C-PCM, with 1.2 times the van der Waals radii (1.32 Å for H, and at least 2.4 Å for metals) and no surface tensions. The values in a vacuum are on the same structures. There most ions with two or more negative charges don't bind their last electrons, which only the basis holds in. CCSD(T) is a composite estimate of its basis limit in a vacuum, with ωB97M-V's solvation energy added: Hartree–Fock in quadruple zeta, MP2's correlation extrapolated from triple and quadruple zeta (both by PySCF), and Psi4's DLPNO-CCSD(T) less its local MP2 in triple zeta, with its normal cut-offs, but for a tight one on pairs and looser ones on triples. The bases are jun-cc-pV(n+d)Z for H, B to F and Al to Cl, cc-pwCVnZ for the d block, and aug-cc-pwCVnZ less its highest diffuse shell for the heavier p block, with core potentials from Cu on. The d block's outer cores and the heavier p block's d shells are correlated, and other cores are frozen. On 14 small reactions of ours, the local approximation was 0.014 eV (0.6% of their mean size) from canonical CCSD(T) on average, and at most 0.04 eV (3%), and bound every complex a little too weakly.", "water": "With outer waters, a water molecule's chemical potential is the step from (H₂O)₁₂ to (H₂O)₁₃, by the means of about 16 searches of each. Without them, it's that of one molecule in the continuum, at 55.34 mol/L.", "protons": "With outer waters, the proton's chemical potential is calculated, as the step from (H₂O)₁₂ to H⁺(H₂O)₁₂. Without them it isn't calculated: its hydration free energy is −1112.5 kJ/mol, which Tissandier and colleagues derived from measurements (as given by Kelly, Cramer and Truhlar, J. Phys. Chem. B 111, 408).", "properties": "Charges, spins and Wiberg's bond orders are of ωB97M-V's orbitals in SMD, in intrinsic atomic orbitals that are built on the free atoms' Hartree–Fock orbitals. The frontier levels are that calculation's too, where the lowest empty one is often a diffuse state, and the dipole is about the centre of mass.", "tests": "Of 464 species that were searched again with twice the starts, 13 came out over 14 kJ/mol lower with outer waters, which is 2.5 powers of ten in a constant, and 13 as much higher. The largest fall was 25 kJ/mol. Of 925 searches of outer waters on ions that had several, 1 ended over 25 kJ/mol above their middle one, or the lower of two. Such a stray is left out, but wouldn't be noticed in a complex with a ligand, which nearly always has only one. In 189 reactions with no outer waters, ωB97M-V/def2-QZVPPD was 2.9 kJ/mol from the main method on average (4.2% of their free energies' mean size). In 189 reactions with no outer waters, ωB97M-V by Psi4 was 0.9 kJ/mol from the main method on average (1.3% of their free energies' mean size).", "runs": "The runs below include those on rival forms, whose warnings needn't apply to the forms that are used."}, "results": [{"model": "with 12 outer waters", "equation": "[Au(C₃H₄N₂)(H₂O)₃]³⁺ ⇌ [Au(C₃H₄N₂)(OH)(H₂O)₂]²⁺ + H⁺", "known_error": "Against 183 pKa values of complexes and oxoacids that were measured, or follow from measured constants, ωB97M-V's values with 12 outer waters were 1.6 powers of ten off on average (26% of their mean size), with a mean error of −0.3. The other methods' average misses were: PBE0-D3(BJ) 2.2, r²SCAN-D4 2.6, CCSD(T) 2.1 (on 81). Between like-charged cases that differ only in the ion or the ligand, the 1548 changes were off by 55% of their measured mean size, and 90% of the 1221 of a power of ten or more had the right sign. Within one oxidation state, the 563 changes were off by 80% of their measured mean size, and 85% of the 362 of a power of ten or more had the right sign. The check of ωB97M-V, whose marks were 2 powers of ten, 50% and 85%, was missed. For the 15 with this case's charges, the mean error was −0.6, with a standard deviation of 1.4. Too few have this ion or this ligand to give an error for those.", "scatter": "Independent searches of one solute's outer waters scatter by about 6 kJ/mol, which here is a standard deviation of about 1.4 in the value.", "pKa": {"ωB97M-V": -2.5, "PBE0-D3(BJ)": -3.0, "r²SCAN-D4": -2.4, "CCSD(T)": -4.6}, "agreement": "The 4 methods agree in sign, and span 2.2, or 88% of ωB97M-V's value. They share the structures and the model of the water, whose errors aren't in that spread."}, {"model": "with no outer waters", "equation": "[Au(C₃H₄N₂)(H₂O)₃]³⁺ ⇌ [Au(C₃H₄N₂)(OH)(H₂O)₂]²⁺ + H⁺", "known_error": "Against 184 pKa values of complexes and oxoacids that were measured, or follow from measured constants, ωB97M-V's values with no outer waters were 3.7 powers of ten off on average (61% of their mean size), with a mean error of −1.6. The other methods' average misses were: PBE0-D3(BJ) 3.7, r²SCAN-D4 3.6, LC-ωPBE-D3(BJ) 3.8, CCSD(T) 4.3 (on 98). Between like-charged cases that differ only in the ion or the ligand, the 1583 changes were off by 91% of their measured mean size, and 87% of the 1256 of a power of ten or more had the right sign. Within one oxidation state, the 564 changes were off by 118% of their measured mean size, and 85% of the 363 of a power of ten or more had the right sign. The check of ωB97M-V, whose marks were 2 powers of ten, 50% and 85%, was missed. For the 15 with this case's charges, the mean error was −6.8, with a standard deviation of 3.8. Too few have this ion or this ligand to give an error for those.", "pKa": {"ωB97M-V": -17.0, "PBE0-D3(BJ)": -15.0, "r²SCAN-D4": -16.6, "LC-ωPBE-D3(BJ)": -14.0, "CCSD(T)": -17.5}, "agreement": "The 5 methods agree in sign, and span 3.5, or 21% of ωB97M-V's value. They share the structures and the model of the water, whose errors aren't in that spread.", "in_another_continuum": {"ωB97M-V in C-PCM": -26.7}}], "free_energy's_parts_kJ_per_mol": {"ωB97M-V energy in a vacuum": 77.9, "ωB97M-V SMD solvation": 993.5, "the protons' cited hydration": -1112.5, "B3LYP-D4 nuclear motion, with spin and symmetry": -55.9, "total with no outer waters": -97.1, "ωB97M-V change to the model with outer waters": 82.9, "total with 12 outer waters": -14.1}, "species": [{"species": "[Au(C₃H₄N₂)(H₂O)₃]³⁺", "spin": "singlet", "spins_tried": ["singlet"], "coordination_number": 4, "shape": "square planar", "opposite_each_other": ["H₂O and H₂O", "H₂O and ring N of C₃H₄N₂"], "bonds_to_the_centre": [{"donor": "ring N of C₃H₄N₂", "B3LYP-D4_lengths_Å": [1.975], "ωB97M-V_bond_orders": [0.55]}, {"donor": "H₂O", "B3LYP-D4_lengths_Å": [2.013, 2.016, 2.052], "ωB97M-V_bond_orders": [0.41, 0.4, 0.31]}], "ωB97M-V_charges_e": {"Au": 1.56, "C₃H₄N₂": 0.51, "H₂O, on average": 0.31}, "the_ligands'_movable_protons_are_on": {"ring N": 1}, "most_positive_proton": {"on": "O", "ωB97M-V_charge_e": 0.482, "B3LYP-D4_bond_length_Å": 0.982}, "ωB97M-V_levels_eV": {"highest filled": -10.127, "lowest empty": -2.75}, "ωB97M-V_dipole_D": 1.22, "ωB97M-V_SMD_solvation_energy_kJ_per_mol": -1886.9, "CCSD_T1_diagnostic": 0.0148, "B3LYP-D4_zero_point_energy_kJ_per_mol": 401.4, "symmetry_number": 2, "searched": {"relaxations by the learned potential": 176, "constitutions ranked by DFT": 4, "forms that DFT began to relax": 7}, "B3LYP-D4_harmonic_wavenumbers_cm⁻¹": "25i 81 120 131 142 163 176 224 235 251 289 303 486 500 532 620 625 698 727 730 755 793 867 896 920 933 943 971 982 1075 1096 1146 1230 1293 1372 1468 1550 1577 1594 1602 1606 3286 3296 3303 3568 3604 3617 3639 3675 3682 3707", "B3LYP-D4_atoms_Å": "Au 0.000 0.000 0.000; C -2.553 -1.958 2.585; C -1.970 -1.806 1.358; N -1.144 -0.696 1.452; C -1.217 -0.185 2.686; N -2.069 -0.942 3.381; H -3.260 -2.696 2.953; H -2.068 -2.385 0.444; H -0.682 0.685 3.060; O -1.586 0.341 -1.192; O 1.237 0.725 -1.468; O 1.592 -0.258 1.210; H -2.316 -0.781 4.359; H -2.259 0.918 -0.771; H -2.045 -0.485 -1.459; H 0.765 1.278 -2.124; H 1.673 0.006 -1.970; H 1.786 -1.205 1.380; H 2.412 0.141 0.847", "its_clusters_with_outer_waters": [{"hydrogen_bonds_given_to_the_outer_waters": 6, "hydrogen_bonds_taken_from_them": 1, "ωB97M-V_charge_on_them_e": 0.87, "B3LYP-D4_bonds_to_the_centre_Å": {"ring N of C₃H₄N₂": [1.996], "H₂O": [2.003, 2.003, 2.014]}, "ωB97M-V_chemical_potential_less_that_with_no_outer_waters_kJ_per_mol": -131.2}], "the_first_cluster's_B3LYP-D4_atoms_Å": "Au 0.000 0.000 0.000; C -1.852 -0.323 3.711; C -1.797 -0.572 2.367; N -0.637 0.014 1.892; C -0.003 0.604 2.908; N -0.726 0.411 4.017; H -2.584 -0.603 4.464; H -2.480 -1.114 1.721; H 0.936 1.149 2.854; O -1.900 0.228 -0.592; O 0.691 -0.001 -1.891; O 1.877 -0.193 0.672; H -0.472 0.759 4.942; H -2.050 1.233 -0.693; H -2.096 -0.202 -1.534; H 0.437 0.842 -2.451; H 0.379 -0.824 -2.437; H 2.353 -0.980 0.175; H 2.363 0.680 0.379; O 1.167 -3.787 -1.572; H 0.581 -4.073 -0.852; H 1.528 -4.610 -1.941; O 1.812 1.245 -5.424; H 1.791 0.261 -5.448; H 2.745 1.475 -5.292; O -0.019 -1.994 -3.284; H 0.339 -2.750 -2.758; H 0.541 -1.921 -4.095; O 3.484 0.160 -2.332; H 3.733 0.291 -3.260; H 2.506 0.114 -2.328; O 3.094 -2.028 -0.583; H 2.445 -2.666 -0.963; H 3.421 -1.495 -1.338; O 0.655 3.341 -1.008; H 0.842 4.290 -1.066; H 0.631 3.019 -1.941; O -2.422 1.981 -3.613; H -2.522 2.404 -2.732; H -2.960 2.501 -4.229; O -2.451 -0.688 -2.862; H -2.466 0.166 -3.351; H -1.664 -1.185 -3.177; O 1.603 -1.547 -5.451; H 1.269 -1.863 -6.307; H 2.464 -1.984 -5.344; O 0.281 2.003 -3.350; H -0.665 2.045 -3.632; H 0.833 1.784 -4.149; O 2.961 1.941 -0.190; H 2.185 2.485 -0.467; H 3.325 1.571 -1.023; O -2.079 2.781 -0.939; H -2.605 3.304 -0.315; H -1.144 3.093 -0.854"}, {"species": "[Au(C₃H₄N₂)(OH)(H₂O)₂]²⁺", "spin": "singlet", "spins_tried": ["singlet"], "coordination_number": 4, "shape": "square planar", "opposite_each_other": ["H₂O and OH", "H₂O and ring N of C₃H₄N₂"], "bonds_to_the_centre": [{"donor": "ring N of C₃H₄N₂", "B3LYP-D4_lengths_Å": [1.979], "ωB97M-V_bond_orders": [0.51]}, {"donor": "OH", "B3LYP-D4_lengths_Å": [1.942], "ωB97M-V_bond_orders": [0.62]}, {"donor": "H₂O", "B3LYP-D4_lengths_Å": [2.061, 2.08], "ωB97M-V_bond_orders": [0.29, 0.27]}], "ωB97M-V_charges_e": {"Au": 1.49, "C₃H₄N₂": 0.45, "H₂O, on average": 0.24, "OH": -0.42}, "the_ligands'_movable_protons_are_on": {"ring N": 1}, "most_positive_proton": {"on": "O", "ωB97M-V_charge_e": 0.466, "B3LYP-D4_bond_length_Å": 0.978}, "ωB97M-V_levels_eV": {"highest filled": -9.936, "lowest empty": -1.633}, "ωB97M-V_dipole_D": 5.89, "ωB97M-V_SMD_solvation_energy_kJ_per_mol": -893.4, "CCSD_T1_diagnostic": 0.0154, "B3LYP-D4_zero_point_energy_kJ_per_mol": 365.9, "symmetry_number": 1, "searched": {"relaxations by the learned potential": 176, "constitutions ranked by DFT": 6, "forms that DFT began to relax": 7}, "B3LYP-D4_harmonic_wavenumbers_cm⁻¹": "26 60 88 118 134 166 193 206 235 259 277 300 450 471 618 625 637 671 688 702 746 844 865 895 901 924 976 1074 1080 1101 1147 1230 1295 1376 1469 1553 1583 1594 1601 3286 3297 3303 3578 3660 3670 3731 3734 3740", "B3LYP-D4_atoms_Å": "Au 0.000 0.000 0.000; C 0.936 -2.631 3.052; C 0.043 -1.878 2.341; N 0.758 -1.248 1.336; C 2.044 -1.604 1.425; N 2.166 -2.440 2.460; H 0.801 -3.278 3.914; H -1.027 -1.741 2.466; H 2.851 -1.274 0.776; O -0.739 1.319 -1.401; O 0.597 -1.121 -1.469; O -0.629 1.249 1.539; H 0.619 -2.044 -1.158; H -1.606 1.696 -1.149; H -1.604 1.300 1.595; H -0.860 0.899 -2.276; H 3.045 -2.864 2.759; H -0.312 2.166 1.424", "its_clusters_with_outer_waters": [{"hydrogen_bonds_given_to_the_outer_waters": 5, "hydrogen_bonds_taken_from_them": 1, "ωB97M-V_charge_on_them_e": 0.58, "B3LYP-D4_bonds_to_the_centre_Å": {"ring N of C₃H₄N₂": [2.0], "OH": [1.965], "H₂O": [2.02, 2.04]}, "ωB97M-V_chemical_potential_less_that_with_no_outer_waters_kJ_per_mol": -55.4}], "the_first_cluster's_B3LYP-D4_atoms_Å": "Au 0.000 0.000 0.000; C 2.493 -0.586 3.284; C 1.993 0.185 2.271; N 1.064 -0.583 1.590; C 0.997 -1.784 2.167; N 1.854 -1.804 3.194; H 3.240 -0.377 4.044; H 2.223 1.206 1.983; H 0.361 -2.610 1.861; O -1.033 0.612 -1.624; O 0.210 -1.823 -0.703; O -0.159 1.852 0.840; H -0.230 -1.855 -1.578; H -1.952 1.099 -1.396; H -1.122 2.061 1.105; H -1.199 -0.155 -2.273; H 2.001 -2.603 3.812; H 0.166 2.611 0.222; O -2.602 2.377 1.477; H -2.928 1.801 2.213; H -2.727 3.321 1.747; O -3.136 1.846 -1.127; H -2.997 2.706 -1.597; H -3.064 2.060 -0.162; O 0.641 3.794 -0.617; H 0.506 3.512 -1.551; H -0.044 4.492 -0.474; O -2.853 5.038 1.957; H -3.792 5.356 1.922; H -2.486 5.383 2.786; O 0.115 -0.824 -5.421; H 0.141 0.160 -5.546; H -0.284 -1.175 -6.232; O -0.151 2.823 -3.119; H -0.357 1.980 -2.661; H -0.987 3.339 -3.034; O -2.468 4.174 -2.408; H -3.093 4.678 -2.951; H -2.166 4.785 -1.689; O 0.180 1.894 -5.678; H 1.031 2.216 -6.012; H 0.090 2.287 -4.773; O -5.437 5.879 1.817; H -5.598 6.441 1.042; H -6.059 5.141 1.715; O -3.424 0.701 3.470; H -2.680 0.165 3.791; H -4.072 0.050 3.155; O -1.191 -1.432 -3.171; H -2.065 -1.798 -3.377; H -0.745 -1.238 -4.045; O -1.438 5.578 -0.307; H -1.948 5.450 0.533; H -1.273 6.531 -0.378"}], "run_times": ["a search by a learned potential (OrbMol-v2, with a cheap continuum), with single points and forces by B3LYP-D4 in C-PCM water in PySCF, 2 runs (18 to 19 atoms): 246 to 299 s each on 8 vCPUs (AMD EPYC, Intel Xeon).", "relaxation of the likeliest forms by B3LYP-D4 in C-PCM water, in PySCF, 2 runs (18 to 19 atoms): 586 to 816 s each on 8 vCPUs (AMD EPYC).", "a search by a learned potential (OrbMol-v2, with a cheap continuum), with single points by B3LYP-D4 in C-PCM water in PySCF (3 atoms): 18 s on 8 vCPUs (AMD EPYC).", "relaxation of the likeliest forms by B3LYP-D4 in C-PCM water, in PySCF (3 atoms): 17 s on 4 vCPUs (AMD EPYC).", "vibrations by B3LYP-D4 in C-PCM water, in PySCF (3 atoms): 5 s on 4 vCPUs (AMD EPYC).", "def2-TZVPD single points in PySCF, in four functionals in SMD water, and in ωB97M-V also in C-PCM and a vacuum, 9 runs (3 to 19 atoms): 11 to 792 s each on 4 vCPUs (AMD EPYC, Intel Xeon).", "vibrations by B3LYP-D4 in C-PCM water, in PySCF, 2 runs (18 to 19 atoms): 329 to 416 s each on 16 vCPUs (AMD EPYC).", "a search of outer waters by a learned potential (OrbMol-v2, with a cheap continuum), 2 runs (54 to 55 atoms): 952 to 1,417 s each on 32 vCPUs (AMD EPYC).", "relaxation with outer waters by B3LYP-D4 in C-PCM water, in PySCF, 2 runs (54 to 55 atoms): 843 to 1,217 s each on 16 vCPUs (AMD EPYC).", "vibrations with outer waters by B3LYP-D4 in C-PCM water, in PySCF, 4 runs (54 to 55 atoms): 1,911 to 2,685 s each on 32 vCPUs (AMD EPYC, Intel Xeon).", "def2-TZVPD single points in PySCF, in three functionals in SMD water, 2 runs (54 to 55 atoms): 1,523 to 1,754 s each on 16 vCPUs (AMD EPYC)."]}